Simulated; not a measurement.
{"material": "amorphous Si₈₉La₁₁ oxynitride with 65% N", "nominal_atomic_percent": {"La": 4.46, "N": 38.66, "O": 20.82, "Si": 36.06}, "how_its_cells_were_made": "The learned potential PET-MAD-S 1.6 cooled 6 melts of about 100 atoms (starting temperature 3700 to 4300 K) at 81 to 95 K/ps, with its pressure corrected to DFT's, to 45% of their starting temperature, and then to 300 K in a few ps. VASP, in r²SCAN+rVV10 without spin, then relaxed each glass's atoms and volume at 0 K. Springs kept the hot anions from pairing. So fast a quench leaves more disorder than a real glass has, and the composition may really crystallise or unmix.", "cell": "Number 3 of 6. One cell's values scatter about the glass's.", "atoms_in_the_cell": {"La": 5, "N": 39, "O": 21, "Si": 36}, "structure": {"method": "A learned potential's quench, last relaxed in r²SCAN+rVV10 by our DFT code.", "cubic_cell_side_angstrom": 10.77, "positions_angstrom": {"La": [[0.34, 9.26, 2.43], [10.51, 1.78, 8.06], [5.96, 6.13, 9.29], [1.58, 4.51, 0.41], [8.21, 2.7, 4.91]], "N": [[4.29, 3.15, 7.19], [9.71, 4.82, 9.49], [10.41, 3.95, 6.92], [6.18, 0.68, 9.44], [3.69, 7.06, 7.89], [2.27, 4.89, 7.08], [9.91, 0.54, 2.32], [3.77, 4.07, 4.59], [8.39, 9.15, 2.78], [4.03, 10.46, 0.54], [7.9, 4.75, 0.39], [6.19, 7.18, 6.68], [6.28, 3.9, 2.72], [8.16, 6.23, 2.44], [8.81, 8.57, 7.46], [8.21, 7.26, 5.16], [10.54, 6.51, 6.73], [10.23, 2.91, 0.77], [3.65, 4.73, 9.51], [4.15, 8.93, 6.35], [7.89, 5.37, 7.55], [1.58, 8.96, 7.19], [5.62, 2.21, 4.8], [4.77, 10.39, 4.22], [10.51, 8.18, 9.09], [6.88, 9.9, 5.94], [1.67, 8.63, 0.39], [10.31, 6.73, 0.61], [7.93, 7.34, 9.94], [6.53, 4.64, 5.29], [0.68, 2.52, 3.45], [1.84, 1.56, 1.05], [3.78, 9.56, 9.11], [1.32, 5.13, 4.67], [3.65, 1.75, 9.61], [3.09, 5.84, 2.4], [10.19, 7.21, 3.49], [8.29, 2.12, 9.67], [10.58, 8.81, 5.53]], "O": [[1.49, 0.14, 4.95], [0.16, 4.92, 2.3], [7.18, 0.86, 3.35], [1.36, 2.99, 9.44], [4.48, 1.52, 2.4], [1.11, 0.47, 9.28], [3.82, 6.58, 5.06], [4.4, 8.19, 2.71], [4.77, 0.6, 6.79], [1.59, 6.36, 9.49], [5.72, 6.16, 1.31], [7.49, 0.32, 1.02], [8.66, 10.09, 9.69], [4.07, 7.57, 0.23], [6.87, 2.21, 7.21], [9.52, 4.37, 4.29], [2.32, 8.66, 4.35], [1.91, 2.47, 5.92], [5.82, 3.42, 9.31], [10.21, 1.47, 5.71], [2.64, 10.33, 2.63]], "Si": [[3.27, 9.0, 10.71], [4.52, 0.26, 9.74], [10.0, 7.27, 5.19], [8.28, 10.76, 2.41], [5.36, 2.05, 6.46], [0.71, 7.56, 10.3], [6.78, 2.2, 8.85], [3.06, 3.66, 6.13], [3.2, 8.78, 7.75], [7.18, 5.87, 6.11], [5.49, 3.91, 4.2], [8.83, 8.54, 9.14], [3.27, 0.72, 1.65], [0.14, 1.84, 1.85], [4.18, 3.25, 8.93], [0.77, 5.08, 6.33], [10.64, 8.3, 7.35], [1.4, 9.37, 5.54], [9.02, 3.51, 10.57], [8.35, 7.65, 3.39], [4.52, 7.27, 6.34], [0.86, 1.64, 4.96], [1.96, 1.59, 10.04], [0.24, 4.17, 3.75], [3.61, 9.34, 3.55], [2.99, 5.51, 4.06], [7.7, 0.48, 10.24], [2.78, 5.74, 8.47], [7.5, 8.47, 6.36], [9.49, 5.07, 7.78], [6.94, 5.13, 1.84], [5.26, 10.1, 5.86], [5.52, 1.02, 3.57], [8.9, 6.06, 10.46], [4.27, 6.86, 1.74], [9.89, 6.17, 2.2]]}}, "density": {"method": "The volume that VASP's r²SCAN+rVV10 gave after the learned potential's quench.", "known_error": "It was 4% from the measured density (root mean square) in 45 oxide glasses and dense films.", "g_per_cm3": 3.44}, "thermal_conductivity": {"method": "Calculated by the harmonic theory of Allen and Feldman, in r²SCAN+rVV10 without spin, by our plane-wave PAW DFT code. That relaxed the cell's atoms again at its volume, to 0.003 eV/Å, and found its force constants by perturbation theory, at 500 eV and Γ. They were interpolated to 4×4×4 wavevectors, with the long-ranged forces of the Born charges. A mode's diffusivity sums its couplings to the others by the heat flux, and we gave that sum's delta function a Gaussian's standard deviation of 1.6 meV, which is four spacings of the lower half of the modes. The modes have Bose–Einstein statistics, and the structure is frozen at every temperature. Anharmonicity, the long free paths of sound waves, any electrons' heat and a film's interfaces are left out.", "known_error": "It usually reads low, and it failed its check on films. For about 55 bulk oxide glasses at room temperature, it gave a median 0.8 of the measured value, and 0.65 to 1.1 for eight in ten. About a quarter of those were measured as diffusivities, which we multiplied by our own heat capacities. For 19 oxide and nitride films the median was 0.8 too, but that range was 0.5 to 1.6, and it predicted the changes between one laboratory's films no better than assuming none. In–Zn and In–Ga–Zn oxides read 0.45 to 0.75, and no oxide of Hf or Zr could be checked. Other temperatures are nearly unchecked, and the cold values can be much lower still, as Si₃N₄'s was at 100 K.", "at_300_k_w_per_m_k": 1.03, "along_x_y_and_z_at_300_k_w_per_m_k": [1.03, 0.994, 1.06], "by_temperature_w_per_m_k": {"100 K": 0.383, "150 K": 0.615, "200 K": 0.793, "250 K": 0.926, "300 K": 1.03, "400 K": 1.16, "500 K": 1.25, "600 K": 1.3}}, "dielectric_response": {"method": "Perturbation theory in r²SCAN+rVV10 by our DFT code, on a shifted 2×2×2 mesh, with the ions' part from the harmonic modes at Γ. One soft mode can dominate that part in a cell.", "known_error": "These weren't themselves checked against measurements. In 356 oxide cells both constants were a median 2% above those of a method in VASP, whose static constant erred by about 25% against measured oxides. That one was 1.6 to 1.8 times too high for five of nine films with much La or Zr, and only 0.4 to 0.6 of the four highest measured constants, those of Nb₂O₅, SrTa₂O₆, LaLuO₃ and a bismuth borate.", "electronic_dielectric_constant": 3.71, "static_dielectric_constant": 9.45, "mean_born_charges_e": {"La": 4.03, "N": -2.4, "O": -2.06, "Si": 3.24}}, "run_times": ["r²SCAN+rVV10 relaxation, perturbation theory with a field and Allen–Feldman sums in our DFT code (101 atoms): 458 s on 16 vCPUs (AMD EPYC)."]}